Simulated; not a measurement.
{"formula": "MnF4", "space_group": "I4_1md", "property": "relaxed structure and formation energy", "method": {"name": "r²SCAN+U (U = 1.7 eV on Mn)", "program": "dft", "known_error": "On oxides and halides with a U in our tests, it missed measured formation enthalpies by 0.03 eV per atom and volumes by 1% on average. Its competing phases and elements may have used any of our builds. Put on one zero, their energies agreed within 0.13 meV per atom in nine of ten, but about one magnetic run in fifty ended in another state."}, "notes": ["A learned potential took the relaxation's first steps, and DFT finished it. No distortion of lower symmetry was looked for, except any that an order of spins or orbitals brings, so the crystal may be unstable against one.", "The hull is built from a list of measured and predicted phases of these elements, in the same method. Most of those were relaxed by a learned potential and then loosely by DFT, which in a few left the potential's cell as it was.", "The energies of the metals with a U, and of O₂, F₂ and Cl₂, each have a shift that is fitted to measured formation enthalpies.", "In our tests on fluorides of Cr and Co, the method favoured the metal's higher valence by about 0.2 eV per metal atom, which bears on the energy above the hull.", "A label such as F1 counts that element's sites, in the structure's order.", "The formation energy is relative to Mn's fitted energy and F₂'s fitted energy.", "In our tests on five chlorides and bromides, the gap in r²SCAN with a U was up to 1.5 eV too narrow. We have tested no fluoride, whose gap may be several eV too narrow.", "r²SCAN+U can choose the wrong magnetic order, or give one to a crystal that really has none."], "values": {"formation_energy_eV_per_atom": -2.433, "energy_above_hull_meV_per_atom": 0, "band_gap_eV": 2.31, "gap_is_direct": false, "least_direct_gap_eV": 2.35, "density_g_per_cm3": 3.81, "volume_Å3_per_atom": 11.41, "magnetic_order": "ferromagnetic", "kind_of_order_is_decided_in_this_method": true, "net_moment_μB_per_formula_unit": 3.0, "dimensions_of_bonding": 3, "is_polar": true, "nearest_neighbours_Å": {"Mn–F": 1.71}, "neighbours": {"Mn": "6 F (2 at 1.71, 2 at 1.86 and 2 at 1.95 Å) [MnF₆ octahedron, uneven bonds, angles 84 to 96°]", "F1": "1 Mn at 1.71 Å", "F2": "2 Mn at 1.86 and 1.95 Å (131° apart)"}, "shortest_distances_of_other_pairs_Å": {"Mn–Mn": 3.47}, "lowest_mixture_of_other_formulas": [{"formula": "Mn2F7", "space_group": "P2_1", "share_of_atoms": 0.6, "formation_energy_eV_per_atom": -2.565, "structure_is_from": "the Materials Project"}, {"formula": "MnF5", "space_group": "Pbcm", "share_of_atoms": 0.4, "formation_energy_eV_per_atom": -1.977, "structure_is_by_analogy": true}], "energy_above_that_mixture_meV_per_atom": -103}, "measured": ["Measured on MnF4 (phase not stated): formation enthalpy -1108 kJ/mol (298 K).", "Measured on MnF4 (phase not stated): formation enthalpy -2.297 eV/atom (298 K)."], "structure": {"cell": {"a": 6.323, "c": 5.707}, "sites": [["Mn", "4a", 0, 0, 0], ["F", "8b", 0, 0.2004, 0.7998], ["F", "8b", 0, 0.206, 0.2543]], "relaxed_in": "r²SCAN+U (U = 1.7 eV on Mn)", "before_relaxation": {"source": "a calculated one from the Alexandria database", "space_group": "I4_1md", "cell": {"a": 6.448, "c": 5.858}, "sites": [["Mn", "4a", 0, 0, 0], ["F", "8b", 0, 0.2017, 0.8017], ["F", "8b", 0, 0.2054, 0.2528]]}}, "notes_on_the_results": {"notes": ["Through its 6 F, Mn shares corners with 4 Mn (Mn–F–Mn 131°).", "Another structure of this formula, one from the Materials Project in space group I4_1/a, lies 1 meV per atom below the crystal, which counts as a tie, and its volume is about 5% larger.", "Occupations of the d shells' natural orbitals, out of 1 for each spin, with U = 1.7 eV on Mn: Mn, majority 0.99 × 3, 0.42, 0.39 and minority 0.30, 0.27, 0.16, 0.14, 0.12.", "The band gap is indirect, from Γ to a point near k = (0, 0, 0.7). Both edges of the gap belong to the majority spin. The least direct gap within one spin lies at Γ. Here k is in the reciprocal axes of the conventional cell."]}, "run_times": {"relaxation_and_ground_state": ["The learned potential PET-OMat, first guess at the structure, which DFT may not use (10 atoms): 12 s on 4 vCPUs (AMD EPYC).", "r²SCAN+U single point, 10 runs: from 8 s (10 atoms, 72 k-points, light settings) to 33 s (10 atoms, 8×8×8 k-mesh, spin-polarised) on 4 vCPUs (Intel Xeon), summing to 2.8 min.", "r²SCAN+U single point, 5 runs (spin-polarised): from 5 s (20 atoms, 64 k-points, light settings) to 76 s (40 atoms, 128 k-points) on 16 vCPUs, summing to 2.5 min.", "r²SCAN+U relaxation (10 atoms, 72 k-points, spin-polarised, 8 steps): 24 s on 4 vCPUs (Intel Xeon).", "r²SCAN+U single point with band energies (10 atoms, 8×8×8 k-mesh, bands at 59 k-points, spin-polarised): 16 s on 16 vCPUs (Intel Xeon).", "r²SCAN+U single point with band energies (10 atoms, 8×8×8 k-mesh, bands at 13 k-points, spin-polarised): 45 s on 4 vCPUs (Intel Xeon).", "Together these used 60 vCPU-minutes."]}}